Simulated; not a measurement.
{"formula": "TiSi2", "space_group": "Fddd", "property": "relaxed structure and ground state", "method": {"name": "PBEsol", "program": "dft", "in_general": "The crystal is relaxed with density functional theory in a plane-wave PAW code, using PBEsol, a GGA functional, with spin. DFT starts from a learned potential's guess (PET-MAD or PET-OMat) where that lies near the starting structure, and from the starting structure too where the guess goes far. A few collinear magnetic orders are tried wherever a moment survives, and the relaxation keeps the starting symmetry unless such an order lowers it. All this is at 0 K, for perfectly ordered crystals, without zero-point energy, spin–orbit coupling, a Hubbard U or long-range dispersion forces."}, "structure": {"origin_choice": 2, "cell": {"a": 4.759, "b": 8.179, "c": 8.502}, "sites": [["Ti", "8a", 0.125, 0.125, 0.125], ["Si", "16f", 0.125, 0.4612, 0.125]], "relaxed_in": "PBEsol", "starting_structure": "a measured one from the Crystallography Open Database", "before_relaxation": {"space_group": "Fddd", "origin_choice": 2, "cell": {"a": 4.8, "b": 8.268, "c": 8.552}, "sites": [["Ti", "8a", 0.125, 0.125, 0.125], ["Si", "16f", 0.125, 0.4617, 0.125]]}}, "values": {"volume_Å3_per_atom": 13.79, "density_g_per_cm3": 4.18, "formation_energy_eV_per_atom": -0.667, "band_gap_eV": 0.0, "magnetic_order": "none"}, "measured": ["Measured at an unlisted temperature: a = 4.800 Å, b = 8.268 Å and c = 8.552 Å (Materials Research Society Symposia Proceedings 646 N4.3.1, 2001; COD 1532210). The relaxed volume is 2.5% smaller. In the measured cell, the relaxed fractional coordinates put every atom within 0.01 Å of its measured place."], "notes_on_the_results": {"notes": ["Relaxed TiSi₂: space group Fddd, 6 atoms in the primitive cell, 13.79 Å³ per atom, 4.18 g/cm³", "Neighbours: Ti has 10 Si (4 at 2.54, 4 at 2.73 and 2 at 2.75 Å) and 4 Ti at 3.18 Å. Si has 5 Si (2 at 2.52, 1 at 2.68 and 2 at 2.77 Å) and 5 Ti (2 at 2.54, 2 at 2.73 and 1 at 2.75 Å).", "Formation energy: −0.667 eV per atom, from ω-Ti (space group P6/mmm; PBEsol puts this form 14 meV per atom lower than hcp Ti) and Si (space group Fd-3m).", "Magnetism: no moments. No lower state came from starting with parallel spins.", "Band gap (PBEsol): none, so it is a metal. The density of states at the Fermi level, averaged over about 0.1 eV, is 0.37 per eV per atom."]}, "run_times": {"this_calculation": ["PBEsol single point, 5 runs (6 atoms): from 3 s (360 k-points, light settings) to 10 s (360 k-points, spin-polarised, light settings) on 4 vCPUs (Intel Xeon), summing to 31 s.", "PBEsol relaxation (6 atoms, 8×8×8 k-mesh, 6 steps): 24 s on 4 vCPUs (Intel Xeon).", "PBEsol relaxation (6 atoms, 1,080 k-points, 4 steps): 9 s on 16 vCPUs (Intel Xeon).", "PBEsol single point with band energies (6 atoms, 576 k-points, bands at 428 k-points): 5 s on 4 vCPUs (AMD EPYC).", "Together these used 6.4 vCPU-minutes."]}}